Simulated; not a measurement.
{"formula": "LaTe", "space_group": "Fm-3m", "property": "the elastic constants, and the bulk, shear and Young's moduli", "method": {"name": "small strains, starting from the crystal as relaxed in vdW-DF-cx", "program": "VASP 6.6.1", "run_in": "vdW-DF-cx", "as_run": ["VASP strained the relaxed crystal, in vdW-DF-cx."], "in_general": "The cell is strained slightly along each independent direction, its atoms are relaxed, and the elastic constants are read from the stresses, in the ground state's own method and magnetic order. The moduli are Hill's means for a dense polycrystal at 0 K. They say how a perfect crystal gives at first, and nothing of when it yields or breaks. Our DFT code, VASP or ABINIT gives the forces and stresses, and our own scripts fit the constants to them. Outside our DFT code they also relax the atoms, and they correct VASP's stress for its cutoff."}, "notes": ["VASP strained the relaxed crystal, in vdW-DF-cx."], "caution": "Some of these results are doubtful; see the notes after them.", "values": {"bulk_modulus_in_GPa": 62, "shear_modulus_in_GPa": 23, "Young's_modulus_in_GPa": 62}, "structure": {"cell": {"a": 6.406}, "sites": [["La", "4a", 0, 0, 0], ["Te", "4b", 0.5, 0.5, 0.5]], "relaxed_in": "vdW-DF-cx", "starting_structure": "a measured one from the Crystallography Open Database"}, "notes_on_the_results": {"notes": ["Elastic constants in GPa (atoms relaxed under strains of about 2%): C₁₁ = 163, C₁₂ = 11.2, C₄₄ = 7.5.", "A polycrystal, by Hill's mean: bulk modulus 61.9 GPa, shear modulus 23.4 GPa, Young's modulus 62.2 GPa, Poisson's ratio 0.33. The crystal is so anisotropic that the mean is only a rough guide, since Reuss's and Voigt's bounds put the shear modulus between 11.7 and 35.0 GPa."]}, "run_times": {"this_calculation": ["The learned potential PET-OMat, finite-difference Hessian to precondition DFT's relaxation, 2 runs (2 atoms): 2 s each on 4 vCPUs (AMD EPYC).", "VASP, vdW-DF-cx relaxation in a fixed cell for the elastic constants, 2 runs (2 atoms, 18×18×18 k-mesh, 1 step): 83 to 96 s each on 16 vCPUs (AMD EPYC).", "Together these used 48 vCPU-minutes."]}}